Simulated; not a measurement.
{"formula": "WMo2Cl12", "space_group": "P-31m", "property": "magnetic ordering temperature, exchange couplings and magnons", "method": {"name": "r²SCAN+U+rVV10 (U = 3 eV on W and 2.7 eV on Mo) fit to collinear orders' energies, with a classical Monte Carlo", "program": "The DFT code and UppASD 6.0.2", "known_error": "On oxides and fluorides with a U it was mostly too low, and came within a quarter of the measured ordering temperature for 7 of 9 in our first test but only 1 of 11 in a second, where it gave 0.1 to 2 times the measured one, and it was far too high for a ferromagnetic iodide."}, "notes": ["The couplings are from the energies of collinear orders, with the relaxed crystal held. 11 runs were made, in cells of up to 30 atoms. The k-meshes have 15 to 32 points.", "The Curie–Weiss temperature is much rougher than an ordering temperature, and can have the wrong sign where couplings compete.", "A coupling's neighbours are the number of such pairs that an atom of its first site has, on average.", "With the same couplings, quantum spins S would have mean-field and Curie–Weiss temperatures (S + 1)/S times as large as these classical ones.", "With a U the couplings and magnons may still be too strong. Classical spins order too low, which can hide that in the temperature.", "The values leave out spin–orbit coupling.", "The remaining notes are on the crystal's structure and ground state.", "r²SCAN+U+rVV10 can choose the wrong magnetic order, or give one to a crystal that really has none."], "caution": "Some of these results are doubtful; see the notes after them.", "values": {"neel_temperature_K": 51, "mean_field_temperature_K": 137, "curie_weiss_temperature_K": -134, "model_keeps_the_order": true, "magnon_bandwidth_meV": 24, "fastest_magnon_speed_km_per_s": 9.4, "mean_spins_with_what_they_induce_μB": {"Mo": 3.0}, "chief_couplings": [{"pair": "Mo–Mo", "distance_Å": 3.55, "neighbours": 3, "spins": "opposed", "J_meV": -11.4}, {"pair": "Mo–Mo", "distance_Å": 6.16, "neighbours": 6, "spins": "parallel", "J_meV": 0.07}, {"pair": "Mo–Mo", "distance_Å": 7.11, "neighbours": 3, "spins": "opposed", "J_meV": -0.28}]}, "structure": {"cell": {"a": 6.156, "c": 11.384}, "sites": [["W", "1a", 0, 0, 0], ["Mo", "2d", "1/3", "2/3", 0.5], ["Cl", "6k", 0.3048, 0, 0.1162], ["Cl", "6k", 0.343, 0, 0.6247]], "relaxed_in": "r²SCAN+U+rVV10 (U = 3 eV on W and 2.7 eV on Mo)", "starting_structure": "a calculated one, made by putting other elements into a structure from the Materials Project or the Crystallography Open Database and relaxing it with the learned potential PET-OMat"}, "ground_state": {"method": "r²SCAN+U+rVV10", "program": "dft", "energy_above_hull_meV_per_atom": 0, "magnetic_order": "antiferromagnetic"}, "notes_on_the_results": {"notes": ["They are fitted to E = −Σ J e·e over pairs of unit vectors, so a positive J favours parallel spins. There are 4 couplings, out to 11.4 Å, which take in those of longer bonds. Of the couplings, 1 is too small to tell from none, and taken as none. The fit misses the energies by 0.01 meV per spin, where those energies span 35 meV per spin.", "All of one atom's couplings add up to: Mo +35.5 meV. In such a sum each counts as positive where it favours this order. In the model, parallel spins lie 35 meV per spin above this order, with the structure held.", "In the model this order is stable against every small turn, so no spiral, canting or other order lies lower.", "In one direction its order has next to no stiffness, since its layers or chains are hardly coupled or since couplings cancel, and a lone layer or chain of such spins never quite orders. So the Monte Carlo's figure is only an estimate: the temperature at which the order spreads across the finite sample that was simulated, or across one of its layers. Whether and where the real crystal orders would depend on its anisotropy and on quantum fluctuations, which are left out.", "The magnons are from linear spin-wave theory without anisotropy. The long waves' speed in the slowest direction couldn't be settled.", "The remaining notes are on the crystal's structure and ground state.", "A U works against bonds between atoms of Mo or W, and favours moments in their place. In this crystal, atoms of Mo or W have moments, and their polyhedra share edges or faces. Not all such neighbours really bond. But if these do, their moments, their couplings and the gap may be false, and a form with shorter bonds may be more stable.", "The gap in r²SCAN+U+rVV10 may be too narrow, but a U on Mo or W can also open a gap in a crystal that is really a metal."]}, "run_times": {"this_property": ["r²SCAN+U+rVV10 single point, 2 runs (15 atoms, 32 k-points, spin-polarised): 30 to 32 s each on 4 vCPUs (Intel Xeon).", "r²SCAN+U+rVV10 single point, 9 runs (30 atoms, spin-polarised): from 10 s (16 k-points) to 43 s (15 k-points) on 16 vCPUs (Intel Xeon), summing to 2.9 min.", "UppASD, classical Heisenberg Monte Carlo temperature scan with the model's ground state and spin waves (2 spins and 12 couplings per cell, supercells of some thousands of spins): 35 s on 16 vCPUs (Intel Xeon).", "Together these used 60 vCPU-minutes."]}}